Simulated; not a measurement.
{"formula": "BaSrMnS3", "space_group": "Pnma", "property": "refractive index and optical absorption", "method": {"name": "r²SCAN+rVV10 by independent particles, moved to HSE06's gap, without excitons, local fields, phonons or spin–orbit coupling", "program": "dft", "known_error": "We have no test on magnets, and in our tests on 54 other crystals with direct gaps over 1.2 eV, it missed the refractive index measured below the gap by 3% on average."}, "notes": ["In a magnet one shift for all transitions is crude, and those within an ion's own shell, which colour many such crystals, are missing.", "The onsets share the error of HSE06's gap. In our tests on eight chalcogenides of divalent manganese, HSE06 missed the measured gap by 0.3 eV on average, and was about 1 eV too narrow in the one oxide.", "The remaining notes are on the crystal's structure and ground state.", "Without a U, the gap in r²SCAN+rVV10 of a compound with moments on an open d shell can be several times too narrow.", "r²SCAN+rVV10 can choose the wrong magnetic order, or give one to a crystal that really has none."], "caution": "Some of these results are doubtful; see the notes after them.", "values": {"refractive_index_at_long_wavelengths": 2.23, "electronic_permittivity": 4.98, "refractive_index_at_589_nm": 2.34, "refractive_index_at_589_nm_by_polarisation": {"along a": 2.33, "along b": 2.36, "along c": 2.33}, "birefringence_at_long_wavelengths": 0.017, "birefringence_at_589_nm": 0.027, "abbe_number": 14, "onset_of_direct_absorption_at_1_per_μm_eV": 3.27, "onset_above_band_gap_eV": 0.5, "onset_of_direct_absorption_at_10_per_μm_eV": 3.69, "direct_absorption_at_589_nm_per_μm": 0, "efficiency_of_an_ideal_solar_cell_0.5_μm_thick_by_direct_absorption_percent": 2.3}, "structure": {"cell": {"a": 8.631, "b": 4.132, "c": 17.022}, "sites": [["Ba", "4c", 0.2377, 0.25, 0.0423], ["Sr", "4c", 0.0787, 0.25, 0.782], ["Mn", "4c", 0.1274, 0.25, 0.3647], ["S", "4c", 0.0016, 0.25, 0.6025], ["S", "4c", 0.1826, 0.25, 0.228], ["S", "4c", 0.3791, 0.25, 0.4199]], "relaxed_in": "r²SCAN+rVV10", "starting_structure": "a calculated one from the Open Quantum Materials Database"}, "ground_state": {"method": "r²SCAN+rVV10", "program": "dft", "energy_above_hull_meV_per_atom": 12, "magnetic_order": "antiferromagnetic"}, "notes_on_the_results": {"notes": ["Every transition is moved up by 0.86 eV, which makes the least direct gap 2.77 eV, as in HSE06. That is also its band gap.", "The transition across r²SCAN+rVV10's least direct gap is forbidden or nearly so: its Kane energy 2|p|²/m is under 0.01 eV. The first transition at that point whose mean Kane energy is 1 eV or more lies 1.01 eV higher.", "Direct absorption that is under 1 per μm, but can still matter in a thick piece, begins at the least direct gap of 2.77 eV.", "The polarisations' onsets lie close together: their spread, from where one reaches 1 per μm to where all do, is 0.06 eV.", "Up to 10 eV, the mean ε₂, smoothed, has peaks of 5.3 at 5.8 eV and 6.8 at 8.1 eV.", "Sunlight (AM1.5G) offers 3.3 mA/cm² above the band gap of 2.77 eV, of which a film 500 nm thick on a mirror, with no reflection at its front, absorbs 1.0. With only the radiative loss of a perfect absorber with that gap, a film's efficiency would be 2.3%.", "The order of its spins splits polarisations that the given structure makes alike, so the spread of the onsets is unsure, and the birefringence may owe something to that order."]}, "run_times": {"this_property": ["HSE06 single point with band energies (48 atoms, 4 k-points, bands at 6 k-points, spin-polarised): 2.0 min on 32 vCPUs (AMD EPYC).", "r²SCAN+rVV10 single point with independent-particle optics (48 atoms, 48 k-points, 339 empty bands, spin-polarised): 1.7 h on 32 vCPUs (AMD EPYC).", "r²SCAN+rVV10 single point with independent-particle optics (48 atoms, 48 k-points, 1 k-point for the optics, 203 empty bands, spin-polarised): 4.1 min on 16 vCPUs (AMD EPYC).", "Together these used 58 vCPU-hours."]}}